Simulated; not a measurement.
{"formula": "NaFeV2O7", "space_group": "C2", "property": "band gap", "method": {"name": "HSE06, without phonons or spin–orbit coupling", "program": "dft", "known_error": "In our tests on 44 magnetic insulators of 3d metals, HSE06 missed the measured gap, mostly an edge of absorption, by 0.7 eV on average, and was usually too wide."}, "notes": ["Whether the gap is direct is judged in the zone of the magnetic cell, which is twice as large as the crystal's primitive cell and folds its bands.", "Excitations within a partly filled d shell can absorb light far below this gap.", "The remaining notes are on the crystal's structure and ground state.", "r²SCAN+U can choose the wrong magnetic order, or give one to a crystal that really has none."], "values": {"band_gap_eV": 3.72, "gap_type": "indirect", "least_direct_gap_eV": 3.82, "sizes_of_the_largest_moments_within_atomic_spheres_μB": {"Fe": 4.06}}, "structure": {"cell": {"a": 7.147, "b": 8.405, "c": 4.789, "beta": 102.88}, "sites": [["Na", "2a", 0, 0, 0], ["Fe", "2a", 0, 0.3876, 0], ["V", "4c", 0.2102, 0.7293, 0.4153], ["O", "2b", 0, 0.8137, 0.5], ["O", "4c", 0.121, 0.212, 0.2771], ["O", "4c", 0.1547, 0.5524, 0.2515], ["O", "4c", 0.2214, 0.3603, 0.8119]], "relaxed_in": "r²SCAN+U (U = 2.5 eV on Fe and 1 eV on V)", "starting_structure": "a calculated one from the Open Quantum Materials Database"}, "ground_state": {"method": "r²SCAN+U", "program": "dft", "energy_above_hull_meV_per_atom": 1, "band_gap_eV": 2.74, "magnetic_order": "antiferromagnetic"}, "run_times": {"this_property": ["HSE06 single point with band energies (22 atoms, 3×3×3 k-mesh, bands at 10 k-points, spin-polarised): 2.0 min on 16 vCPUs (Intel Xeon)."]}}